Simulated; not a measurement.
{"formula": "PbCdTeO6", "space_group": "P-31c", "property": "Bader charges", "method": {"name": "r²SCAN, with Bader's analysis of the density", "program": "our DFT code", "known_error": "In our tests on over 100 crystals, our DFT code's and VASP's mean charges of an element differed by 0.01 e in the median, and by about 0.3 e at most, in perchlorates, where our DFT code's match a calculation with all the electrons."}, "notes": ["A Bader charge is not an oxidation state: in a salt it's usually smaller, and in an alloy it also counts how the atoms share the space.", "Our own script averages the atoms' charges, and gives any maximum of the density on a bond between two like atoms of a non-metal or metalloid to those atoms.", "The values leave out spin–orbit coupling.", "The remaining notes are on the crystal's structure and ground state.", "The gap of an oxide of Zn, Cd, In or tetravalent Sn in r²SCAN is often half the real one."], "values": {"mean_charges_e": {"Pb": 2.18, "Cd": 1.45, "Te": 3.39, "O": -1.17}, "mean_basin_volumes_Å3": {"Pb": 14.0, "Cd": 15.0, "Te": 8.6, "O": 13.8}}, "structure": {"cell": {"a": 5.428, "c": 9.458}, "sites": [["Pb", "2c", "1/3", "2/3", 0.25], ["Cd", "2b", 0, 0, 0], ["Te", "2d", "2/3", "1/3", 0.25], ["O", "12i", 0.0327, 0.3771, 0.6346]], "relaxed_in": "r²SCAN", "starting_structure": "a calculated one from the Alexandria database"}, "ground_state": {"method": "r²SCAN", "program": "our DFT code", "energy_above_hull_meV_per_atom": 20, "magnetic_order": "none"}, "run_times": {"this_property": ["Our DFT code, r²SCAN single point with Bader charges (18 atoms, 196 k-points): 13 s on 4 vCPUs (AMD EPYC)."]}}